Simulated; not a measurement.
{"series": "The ions of NiHX, in the gas", "what_changes": "the ligand X", "about": "These values are gathered from the members' own records, and the series may have further members that aren't given here. A pair of members is compared in the methods that have both. The methods disagree on it if two put it in opposite orders, each by more than any stated margin, and it's otherwise too close to tell if one is within that margin. Signs are counted likewise. A percentage is null where the mean size is within the margin. Agreement between methods doesn't show that they're right.", "quantities": [{"quantity": "the vertical ionisation energy, in eV", "methods_and_checks": ["Single points in PySCF, in a triple-zeta basis with diffuse functions (quadruple zeta for CCSD(T)), on ωB97X-D3(BJ) structures, with a shared spin–orbit shift and, unless the value is vertical, zero-point energy. A member may never have been made. The check that follows covers only the members that are marked as within it. On 24 measured vertical ionisation energies of transition metals' compounds (d⁰ and d¹⁰ halides and oxides, metallocenes and two carbonyls), ωB97M-V is off by a mean of 0.22 eV (2.3%), which passes the limit of 5% that was set beforehand, as do its trends."], "members": [{"member": "NiCpH (X = Cp)", "note": "In ωB97M-V, NiCpH⁺ at the neutral's structure is a mixture of spins (⟨S²⟩ is 1.04, against 0.75 for a pure doublet), and no energy is corrected for that.", "ωB97M-V": 8.5, "PBE0-D3(BJ)": 8.41, "r²SCAN-D4": 8.15, "B2GP-PLYP-D3(BJ)": 8.71, "CCSD(T)": 8.47}, {"member": "Ni(MeCp)H (X = MeCp, methylcyclopentadienyl)", "note": "In ωB97M-V, Ni(MeCp)H⁺ at the neutral's structure is a mixture of spins (⟨S²⟩ is 1.13, against 0.75 for a pure doublet), and no energy is corrected for that.", "ωB97M-V": 8.12, "PBE0-D3(BJ)": 8.03, "r²SCAN-D4": 7.78, "B2GP-PLYP-D3(BJ)": 8.29, "CCSD(T)": 8.11}, {"member": "Ni(EtCp)H (X = EtCp, ethylcyclopentadienyl)", "note": "In ωB97M-V, Ni(EtCp)H⁺ at the neutral's structure is a mixture of spins (⟨S²⟩ is 1.13, against 0.75 for a pure doublet), and no energy is corrected for that.", "ωB97M-V": 8.06, "PBE0-D3(BJ)": 7.96, "r²SCAN-D4": 7.71, "B2GP-PLYP-D3(BJ)": 8.28, "CCSD(T)": 8.05}, {"member": "NiH2 (X = H)", "note": "The methods disagree on the spin of NiH2: the singlet is lower in B2GP-PLYP-D3(BJ), by up to 0.54 eV. The relaxed NiH2 is taken as the triplet in every method. In ωB97M-V, NiH2⁺ at the neutral's structure is a mixture of spins (⟨S²⟩ is 1.18, against 0.75 for a pure doublet), and no energy is corrected for that.", "ωB97M-V": 9.94, "PBE0-D3(BJ)": 9.8, "r²SCAN-D4": 9.8, "B2GP-PLYP-D3(BJ)": 9.84, "CCSD(T)": 9.74}, {"member": "NiHF (X = F)", "note": "The lowest state of NiHF⁺ at the neutral's structure differs from the neutral's by more than one electron's orbital, so a spectrum's first strong band may be another's.", "ωB97M-V": 11.67, "PBE0-D3(BJ)": 11.49, "r²SCAN-D4": 11.27, "B2GP-PLYP-D3(BJ)": 11.75, "CCSD(T)": 11.73}, {"member": "NiHCl (X = Cl)", "ωB97M-V": 11.07, "PBE0-D3(BJ)": 10.94, "r²SCAN-D4": 10.73, "B2GP-PLYP-D3(BJ)": 11.19, "CCSD(T)": 11.12}, {"member": "NiHBr (X = Br)", "ωB97M-V": 10.3, "PBE0-D3(BJ)": 10.28, "r²SCAN-D4": 10.2, "B2GP-PLYP-D3(BJ)": 10.4, "CCSD(T)": 10.37}, {"member": "NiHI (X = I)", "note": "In r²SCAN-D4, NiHI slid away from the electronic state that it started in.", "ωB97M-V": 9.39, "PBE0-D3(BJ)": 9.42, "r²SCAN-D4": 9.44, "B2GP-PLYP-D3(BJ)": 9.45, "CCSD(T)": 9.43}, {"member": "NiH(acac) (X = acac, acetylacetonato)", "note": "In ωB97M-V, NiH(acac)⁺ at the neutral's structure is a mixture of spins (⟨S²⟩ is 1.67, against 0.75 for a pure doublet), and no energy is corrected for that.", "ωB97M-V": 8.81, "PBE0-D3(BJ)": 8.63, "r²SCAN-D4": 8.42, "B2GP-PLYP-D3(BJ)": 8.91}, {"member": "NiH(iPr-amd) (X = iPr-amd, N,N'-diisopropylacetamidinato)", "note": "In ωB97M-V, NiH(iPr-amd)⁺ at the neutral's structure is a mixture of spins (⟨S²⟩ is 1.73, against 0.75 for a pure doublet), and no energy is corrected for that.", "ωB97M-V": 7.53, "PBE0-D3(BJ)": 7.38, "r²SCAN-D4": 7.35, "B2GP-PLYP-D3(BJ)": 7.61}, {"member": "NiH(dmap) (X = dmap, 1-dimethylamino-2-propoxo)", "note": "In ωB97M-V, NiH(dmap)⁺ at the neutral's structure is a mixture of spins (⟨S²⟩ is 1.02, against 0.75 for a pure doublet), and no energy is corrected for that.", "ωB97M-V": 8.52, "PBE0-D3(BJ)": 8.26, "r²SCAN-D4": 7.82, "B2GP-PLYP-D3(BJ)": 8.73}, {"member": "NiH(dmamp) (X = dmamp, 1-dimethylamino-2-methyl-2-propoxo)", "note": "In ωB97M-V, NiH(dmamp)⁺ at the neutral's structure is a mixture of spins (⟨S²⟩ is 1.03, against 0.75 for a pure doublet), and no energy is corrected for that.", "ωB97M-V": 8.47, "PBE0-D3(BJ)": 8.21, "r²SCAN-D4": 7.76, "B2GP-PLYP-D3(BJ)": 8.67}], "agreement": {"margin": 0.05, "all methods": {"on_each_member's_sign": {"agree": 12, "disagree": 0}, "on_each_pair's_order": {"agree": 59, "disagree": 0, "too_close_to_tell": 7}}, "PBE0-D3(BJ) against ωB97M-V": {"on_each_member's_sign": {"agree": 12, "disagree": 0}, "on_each_pair's_order": {"agree": 63, "disagree": 0, "too_close_to_tell": 3}, "mean_difference": -0.131, "mean_absolute_difference_as_percent_of_the_mean_size": 1.5, "mean_absolute_difference_in_changes_between_members_as_percent_of_their_mean_size": 6.7}, "r²SCAN-D4 against ωB97M-V": {"on_each_member's_sign": {"agree": 12, "disagree": 0}, "on_each_pair's_order": {"agree": 60, "disagree": 0, "too_close_to_tell": 6}, "mean_difference": -0.329, "mean_absolute_difference_as_percent_of_the_mean_size": 3.7, "mean_absolute_difference_in_changes_between_members_as_percent_of_their_mean_size": 17.0}, "B2GP-PLYP-D3(BJ) against ωB97M-V": {"on_each_member's_sign": {"agree": 12, "disagree": 0}, "on_each_pair's_order": {"agree": 62, "disagree": 0, "too_close_to_tell": 4}, "mean_difference": 0.121, "mean_absolute_difference_as_percent_of_the_mean_size": 1.5, "mean_absolute_difference_in_changes_between_members_as_percent_of_their_mean_size": 6.7}, "CCSD(T) against ωB97M-V": {"on_each_member's_sign": {"agree": 8, "disagree": 0}, "on_each_pair's_order": {"agree": 28, "disagree": 0}, "mean_difference": -0.00375, "mean_absolute_difference_as_percent_of_the_mean_size": 0.6, "mean_absolute_difference_in_changes_between_members_as_percent_of_their_mean_size": 5.6}}}, {"quantity": "the adiabatic ionisation energy, in eV", "methods_and_checks": ["Single points in PySCF, in a triple-zeta basis with diffuse functions (quadruple zeta for CCSD(T)), on ωB97X-D3(BJ) structures, with a shared spin–orbit shift and, unless the value is vertical, zero-point energy. A member may never have been made. Each ion has the lowest form that any start reached. Other isomers weren't searched for, and may lie lower. The check that follows covers only the members that are marked as within it. On 23 measured adiabatic ionisation energies of transition metals' compounds (small oxides, carbonyls, Cp compounds and three monofluorides), ωB97M-V is off by a mean of 0.22 eV (2.9%), which passes the limit of 5% that was set beforehand, as do its trends."], "members": [{"member": "NiCpH (X = Cp)", "note": "NiCpH⁺ has 1 stretched or broken Ni–H bond (2.72 Å) and 1 new C–H contact at a bonding distance (1.10 Å). So this value isn't comparable with an intact ion's.", "ωB97M-V": 6.96, "PBE0-D3(BJ)": 7.03, "r²SCAN-D4": 7.35, "B2GP-PLYP-D3(BJ)": 6.48, "CCSD(T)": 7.03}, {"member": "Ni(MeCp)H (X = MeCp, methylcyclopentadienyl)", "note": "In the reference determinant of CCSD(T), Ni(MeCp)H⁺ is a mixture of spins (⟨S²⟩ is 1.13, against 0.75 for a pure doublet), which makes CCSD(T) and B2GP-PLYP-D3(BJ) less sure.", "ωB97M-V": 7.67, "PBE0-D3(BJ)": 7.61, "r²SCAN-D4": 7.37, "B2GP-PLYP-D3(BJ)": 7.86, "CCSD(T)": 7.53}, {"member": "Ni(EtCp)H (X = EtCp, ethylcyclopentadienyl)", "note": "In the reference determinant of CCSD(T), Ni(EtCp)H⁺ is a mixture of spins (⟨S²⟩ is 1.06, against 0.75 for a pure doublet), which makes CCSD(T) and B2GP-PLYP-D3(BJ) less sure.", "ωB97M-V": 7.59, "PBE0-D3(BJ)": 7.53, "r²SCAN-D4": 7.32, "B2GP-PLYP-D3(BJ)": 7.69, "CCSD(T)": 7.46}, {"member": "NiH2 (X = H)", "note": "NiH2⁺ has 1 new H–H contact at a bonding distance (0.78 Å). So this value isn't comparable with an intact ion's. The methods disagree on the spin of NiH2: the singlet is lower in B2GP-PLYP-D3(BJ), by up to 0.54 eV. The relaxed NiH2 is taken as the triplet in every method.", "ωB97M-V": 7.26, "PBE0-D3(BJ)": 7.37, "r²SCAN-D4": 7.93, "B2GP-PLYP-D3(BJ)": 6.69, "CCSD(T)": 7.19}, {"member": "NiHF (X = F)", "note": "NiHF⁺ has 1 stretched or broken Ni–H bond (2.78 Å) and 1 new F–H contact at a bonding distance (0.93 Å). So this value isn't comparable with an intact ion's.", "ωB97M-V": 7.93, "PBE0-D3(BJ)": 8.08, "r²SCAN-D4": 8.73, "B2GP-PLYP-D3(BJ)": 7.58, "CCSD(T)": 7.96}, {"member": "NiHCl (X = Cl)", "note": "NiHCl⁺ has 1 stretched or broken Ni–H bond (2.87 Å) and 1 new Cl–H contact at a bonding distance (1.29 Å). So this value isn't comparable with an intact ion's.", "ωB97M-V": 8.14, "PBE0-D3(BJ)": 8.27, "r²SCAN-D4": 8.84, "B2GP-PLYP-D3(BJ)": 7.77, "CCSD(T)": 8.18}, {"member": "NiHBr (X = Br)", "note": "NiHBr⁺ has 1 stretched or broken Ni–H bond (2.97 Å) and 1 new Br–H contact at a bonding distance (1.43 Å). So this value isn't comparable with an intact ion's.", "ωB97M-V": 8.16, "PBE0-D3(BJ)": 8.28, "r²SCAN-D4": 8.83, "B2GP-PLYP-D3(BJ)": 7.78, "CCSD(T)": 8.19}, {"member": "NiHI (X = I)", "note": "NiHI⁺ has 1 stretched or broken Ni–H bond (3.08 Å) and 1 new I–H contact at a bonding distance (1.61 Å). So this value isn't comparable with an intact ion's. In r²SCAN-D4, NiHI slid away from the electronic state that it started in.", "ωB97M-V": 7.96, "PBE0-D3(BJ)": 8.08, "r²SCAN-D4": 8.6, "B2GP-PLYP-D3(BJ)": 7.54, "CCSD(T)": 7.99}, {"member": "NiH(acac) (X = acac, acetylacetonato)", "note": "In the reference determinant of B2GP-PLYP-D3(BJ), NiH(acac)⁺ is a mixture of spins (⟨S²⟩ is 1.31, against 0.75 for a pure doublet), which makes B2GP-PLYP-D3(BJ) less sure.", "ωB97M-V": 8.37, "PBE0-D3(BJ)": 8.25, "r²SCAN-D4": 7.91, "B2GP-PLYP-D3(BJ)": 8.55}, {"member": "NiH(iPr-amd) (X = iPr-amd, N,N'-diisopropylacetamidinato)", "note": "The methods disagree on the spin of NiH(iPr-amd)⁺: the doublet is lower in r²SCAN-D4, by up to 0.05 eV. The relaxed NiH(iPr-amd)⁺ is taken as the quartet in every method.", "ωB97M-V": 7.24, "PBE0-D3(BJ)": 7.07, "r²SCAN-D4": 6.98, "B2GP-PLYP-D3(BJ)": 7.33}, {"member": "NiH(dmap) (X = dmap, 1-dimethylamino-2-propoxo)", "note": "In ωB97M-V the form found of NiH(dmap)⁺ lies 0.10 eV above NiH and dmap⁺ (rearranged), so it's at best metastable, and a loose complex of those would be lower. In the reference determinant of B2GP-PLYP-D3(BJ), NiH(dmap)⁺ is a mixture of spins (⟨S²⟩ is 1.24, against 0.75 for a pure doublet), which makes B2GP-PLYP-D3(BJ) less sure.", "ωB97M-V": 8.01, "PBE0-D3(BJ)": 7.85, "r²SCAN-D4": 7.42, "B2GP-PLYP-D3(BJ)": 8.21}, {"member": "NiH(dmamp) (X = dmamp, 1-dimethylamino-2-methyl-2-propoxo)", "note": "In the reference determinant of B2GP-PLYP-D3(BJ), NiH(dmamp)⁺ is a mixture of spins (⟨S²⟩ is 1.48, against 0.75 for a pure doublet), which makes B2GP-PLYP-D3(BJ) less sure.", "ωB97M-V": 7.93, "PBE0-D3(BJ)": 7.77, "r²SCAN-D4": 7.49, "B2GP-PLYP-D3(BJ)": 8.19}], "agreement": {"margin": 0.05, "all methods": {"on_each_member's_sign": {"agree": 12, "disagree": 0}, "on_each_pair's_order": {"agree": 34, "disagree": 25, "too_close_to_tell": 7}}, "PBE0-D3(BJ) against ωB97M-V": {"on_each_member's_sign": {"agree": 12, "disagree": 0}, "on_each_pair's_order": {"agree": 56, "disagree": 1, "too_close_to_tell": 9}, "mean_difference": -0.0025, "mean_absolute_difference_as_percent_of_the_mean_size": 1.5, "mean_absolute_difference_in_changes_between_members_as_percent_of_their_mean_size": 30.2}, "r²SCAN-D4 against ωB97M-V": {"on_each_member's_sign": {"agree": 12, "disagree": 0}, "on_each_pair's_order": {"agree": 44, "disagree": 11, "too_close_to_tell": 11}, "mean_difference": 0.129, "mean_absolute_difference_as_percent_of_the_mean_size": 6.6, "mean_absolute_difference_in_changes_between_members_as_percent_of_their_mean_size": 126.8}, "B2GP-PLYP-D3(BJ) against ωB97M-V": {"on_each_member's_sign": {"agree": 12, "disagree": 0}, "on_each_pair's_order": {"agree": 49, "disagree": 10, "too_close_to_tell": 7}, "mean_difference": -0.129, "mean_absolute_difference_as_percent_of_the_mean_size": 3.9, "mean_absolute_difference_in_changes_between_members_as_percent_of_their_mean_size": 73.4}, "CCSD(T) against ωB97M-V": {"on_each_member's_sign": {"agree": 8, "disagree": 0}, "on_each_pair's_order": {"agree": 26, "disagree": 0, "too_close_to_tell": 2}, "mean_difference": -0.0175, "mean_absolute_difference_as_percent_of_the_mean_size": 0.9, "mean_absolute_difference_in_changes_between_members_as_percent_of_their_mean_size": 18.5}}}, {"quantity": "the adiabatic electron affinity, in eV", "methods_and_checks": ["Single points in PySCF, in a triple-zeta basis with diffuse functions (quadruple zeta for CCSD(T)), on ωB97X-D3(BJ) structures, with a shared spin–orbit shift and, unless the value is vertical, zero-point energy. A member may never have been made. Each ion has the lowest form that any start reached. Other isomers weren't searched for, and may lie lower. The check that follows covers only the members that are marked as within it. On 36 measured adiabatic electron affinities of transition metals' compounds (mostly oxides and carbonyls, with only two halides), ωB97M-V is off by a mean of 0.20 eV (9.8%), which passes the limit of 12% that was set beforehand, as do its trends."], "members": [{"member": "NiCpH (X = Cp)", "note": "The double hybrid lies 0.61 eV outside the other functionals' range for this value. Either side may be wrong, as where one determinant describes a species badly.", "ωB97M-V": 1.29, "PBE0-D3(BJ)": 1.16, "r²SCAN-D4": 1.09, "B2GP-PLYP-D3(BJ)": 1.9, "CCSD(T)": 1.32}, {"member": "Ni(MeCp)H (X = MeCp, methylcyclopentadienyl)", "note": "The double hybrid lies 0.61 eV outside the other functionals' range for this value. Either side may be wrong, as where one determinant describes a species badly.", "ωB97M-V": 1.22, "PBE0-D3(BJ)": 1.09, "r²SCAN-D4": 1.02, "B2GP-PLYP-D3(BJ)": 1.83, "CCSD(T)": 1.24}, {"member": "Ni(EtCp)H (X = EtCp, ethylcyclopentadienyl)", "note": "The double hybrid lies 0.62 eV outside the other functionals' range for this value. Either side may be wrong, as where one determinant describes a species badly.", "ωB97M-V": 1.25, "PBE0-D3(BJ)": 1.12, "r²SCAN-D4": 1.05, "B2GP-PLYP-D3(BJ)": 1.86, "CCSD(T)": 1.28}, {"member": "NiH2 (X = H)", "note": "The methods disagree on the spin of NiH2: the singlet is lower in B2GP-PLYP-D3(BJ), by up to 0.54 eV. The relaxed NiH2 is taken as the triplet in every method. In B2GP-PLYP-D3(BJ) the adiabatic affinity is above the vertical detachment energy, by up to 0.15 eV in electronic energy, which a method's own lowest structures and states couldn't give. These are single points on ωB97X-D3(BJ)'s, so at least one of the two values is poor there.", "ωB97M-V": 1.81, "PBE0-D3(BJ)": 1.7, "r²SCAN-D4": 1.66, "B2GP-PLYP-D3(BJ)": 2.33, "CCSD(T)": 1.87}, {"member": "NiHF (X = F)", "note": "In the reference determinant of B2GP-PLYP-D3(BJ), NiHF⁻ is a mixture of spins (⟨S²⟩ is 0.98, against 0.75 for a pure doublet), which makes B2GP-PLYP-D3(BJ) less sure.", "ωB97M-V": 2.04, "PBE0-D3(BJ)": 1.94, "r²SCAN-D4": 1.94, "B2GP-PLYP-D3(BJ)": 2.17, "CCSD(T)": 2.05}, {"member": "NiHCl (X = Cl)", "ωB97M-V": 2.52, "PBE0-D3(BJ)": 2.38, "r²SCAN-D4": 2.34, "B2GP-PLYP-D3(BJ)": 2.95, "CCSD(T)": 2.57}, {"member": "NiHBr (X = Br)", "ωB97M-V": 2.61, "PBE0-D3(BJ)": 2.46, "r²SCAN-D4": 2.39, "B2GP-PLYP-D3(BJ)": 3.05, "CCSD(T)": 2.67}, {"member": "NiHI (X = I)", "note": "In r²SCAN-D4, NiHI slid away from the electronic state that it started in.", "ωB97M-V": 2.74, "PBE0-D3(BJ)": 2.58, "r²SCAN-D4": 2.45, "B2GP-PLYP-D3(BJ)": 3.19, "CCSD(T)": 2.79}, {"member": "NiH(acac) (X = acac, acetylacetonato)", "ωB97M-V": 1.25, "PBE0-D3(BJ)": 1.17, "r²SCAN-D4": 1.18, "B2GP-PLYP-D3(BJ)": 1.74}, {"member": "NiH(iPr-amd) (X = iPr-amd, N,N'-diisopropylacetamidinato)", "ωB97M-V": 1.1, "PBE0-D3(BJ)": 1.01, "r²SCAN-D4": 0.97, "B2GP-PLYP-D3(BJ)": 1.59}, {"member": "NiH(dmap) (X = dmap, 1-dimethylamino-2-propoxo)", "ωB97M-V": 0.86, "PBE0-D3(BJ)": 0.77, "r²SCAN-D4": 0.77, "B2GP-PLYP-D3(BJ)": 1.34}, {"member": "NiH(dmamp) (X = dmamp, 1-dimethylamino-2-methyl-2-propoxo)", "ωB97M-V": 0.88, "PBE0-D3(BJ)": 0.77, "r²SCAN-D4": 0.77, "B2GP-PLYP-D3(BJ)": 1.35}], "agreement": {"margin": 0.05, "all methods": {"on_each_member's_sign": {"agree": 12, "disagree": 0}, "on_each_pair's_order": {"agree": 57, "disagree": 4, "too_close_to_tell": 5}}, "PBE0-D3(BJ) against ωB97M-V": {"on_each_member's_sign": {"agree": 12, "disagree": 0}, "on_each_pair's_order": {"agree": 60, "disagree": 0, "too_close_to_tell": 6}, "mean_difference": -0.118, "mean_absolute_difference_as_percent_of_the_mean_size": 7.3, "mean_absolute_difference_in_changes_between_members_as_percent_of_their_mean_size": 3.8}, "r²SCAN-D4 against ωB97M-V": {"on_each_member's_sign": {"agree": 12, "disagree": 0}, "on_each_pair's_order": {"agree": 58, "disagree": 0, "too_close_to_tell": 8}, "mean_difference": -0.162, "mean_absolute_difference_as_percent_of_the_mean_size": 9.9, "mean_absolute_difference_in_changes_between_members_as_percent_of_their_mean_size": 9.6}, "B2GP-PLYP-D3(BJ) against ωB97M-V": {"on_each_member's_sign": {"agree": 12, "disagree": 0}, "on_each_pair's_order": {"agree": 59, "disagree": 1, "too_close_to_tell": 6}, "mean_difference": 0.478, "mean_absolute_difference_as_percent_of_the_mean_size": 29.3, "mean_absolute_difference_in_changes_between_members_as_percent_of_their_mean_size": 16.4}, "CCSD(T) against ωB97M-V": {"on_each_member's_sign": {"agree": 8, "disagree": 0}, "on_each_pair's_order": {"agree": 26, "disagree": 0, "too_close_to_tell": 2}, "mean_difference": 0.0387, "mean_absolute_difference_as_percent_of_the_mean_size": 2.0, "mean_absolute_difference_in_changes_between_members_as_percent_of_their_mean_size": 2.9}}}, {"quantity": "the peak of the total cross section for ionisation by electrons, in Å²", "methods_and_checks": ["The binary-encounter-Bethe (BEB) model, on PySCF's Hartree–Fock orbitals with its threshold moved to DFT's ionisation energy, or on G₀W₀'s levels from ωB97X-D3(BJ). Both have core potentials beyond Ne. On 1 measured peak cross section of a transition metal's compound, BEB on Hartree–Fock's levels is off by 0.30 Å² (2.0%), but that is too few to judge."], "members": [{"member": "NiCpH (X = Cp)", "BEB on Hartree–Fock's levels": 13.4, "BEB on G₀W₀'s levels": 15.2}, {"member": "Ni(MeCp)H (X = MeCp, methylcyclopentadienyl)", "BEB on Hartree–Fock's levels": 15.9, "BEB on G₀W₀'s levels": 18.1}, {"member": "Ni(EtCp)H (X = EtCp, ethylcyclopentadienyl)", "BEB on Hartree–Fock's levels": 18.4, "BEB on G₀W₀'s levels": 20.7}, {"member": "NiH2 (X = H)", "note": "The methods disagree on the spin of NiH2: the singlet is lower in B2GP-PLYP-D3(BJ), by up to 0.54 eV. The relaxed NiH2 is taken as the triplet in every method.", "BEB on Hartree–Fock's levels": 4.13, "BEB on G₀W₀'s levels": 4.45}, {"member": "NiHF (X = F)", "BEB on Hartree–Fock's levels": 4.39, "BEB on G₀W₀'s levels": 5.06}, {"member": "NiHCl (X = Cl)", "BEB on Hartree–Fock's levels": 6.74, "BEB on G₀W₀'s levels": 7.1}, {"member": "NiHBr (X = Br)", "BEB on Hartree–Fock's levels": 7.75, "BEB on G₀W₀'s levels": 7.96}, {"member": "NiHI (X = I)", "note": "In r²SCAN-D4, NiHI slid away from the electronic state that it started in.", "BEB on Hartree–Fock's levels": 9.08, "BEB on G₀W₀'s levels": 9.18}, {"member": "NiH(acac) (X = acac, acetylacetonato)", "BEB on Hartree–Fock's levels": 16.0, "BEB on G₀W₀'s levels": 18.7}, {"member": "NiH(iPr-amd) (X = iPr-amd, N,N'-diisopropylacetamidinato)", "BEB on Hartree–Fock's levels": 26.7, "BEB on G₀W₀'s levels": 29.7}, {"member": "NiH(dmap) (X = dmap, 1-dimethylamino-2-propoxo)", "BEB on Hartree–Fock's levels": 18.5, "BEB on G₀W₀'s levels": 21.5}, {"member": "NiH(dmamp) (X = dmamp, 1-dimethylamino-2-methyl-2-propoxo)", "BEB on Hartree–Fock's levels": 20.9, "BEB on G₀W₀'s levels": 24.2}], "agreement": {"BEB on G₀W₀'s levels against BEB on Hartree–Fock's levels": {"on_each_member's_sign": {"agree": 12, "disagree": 0}, "on_each_pair's_order": {"agree": 66, "disagree": 0}, "mean_difference": 1.66, "mean_absolute_difference_as_percent_of_the_mean_size": 12.3, "mean_absolute_difference_in_changes_between_members_as_percent_of_their_mean_size": 17.3}}}, {"quantity": "the mean static electronic polarisability, in Å³", "methods_and_checks": ["ωB97M-V without its VV10 term, in PySCF, with all electrons in x2c-TZVPPall and diffuse functions. The polarisability is the electronic part alone, from the dipole in small static fields. The check that follows covers only the members that are marked as within it. On 16 measured polarisabilities (of hydrides, halides, three metallocenes and OsO4), ωB97M-V is off by a mean of 0.31 Å³ (3.6%), which passes the limit of 6% that was set beforehand, as do its trends."], "members": [{"member": "NiCpH (X = Cp)", "ωB97M-V": 11.9}, {"member": "Ni(MeCp)H (X = MeCp, methylcyclopentadienyl)", "ωB97M-V": 13.9}, {"member": "Ni(EtCp)H (X = EtCp, ethylcyclopentadienyl)", "ωB97M-V": 15.6}, {"member": "NiH2 (X = H)", "note": "The methods disagree on the spin of NiH2: the singlet is lower in B2GP-PLYP-D3(BJ), by up to 0.54 eV. The relaxed NiH2 is taken as the triplet in every method.", "ωB97M-V": 4.92}, {"member": "NiHF (X = F)", "ωB97M-V": 4.09}, {"member": "NiHCl (X = Cl)", "ωB97M-V": 6.72}, {"member": "NiHBr (X = Br)", "ωB97M-V": 7.85}, {"member": "NiHI (X = I)", "note": "In r²SCAN-D4, NiHI slid away from the electronic state that it started in.", "ωB97M-V": 10.0}, {"member": "NiH(acac) (X = acac, acetylacetonato)", "ωB97M-V": 14.8}, {"member": "NiH(iPr-amd) (X = iPr-amd, N,N'-diisopropylacetamidinato)", "ωB97M-V": 21.7}, {"member": "NiH(dmap) (X = dmap, 1-dimethylamino-2-propoxo)", "ωB97M-V": 15.4}, {"member": "NiH(dmamp) (X = dmamp, 1-dimethylamino-2-methyl-2-propoxo)", "ωB97M-V": 17.1}]}]}